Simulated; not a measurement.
{"formula": "C10H20O2Si", "space_group": "P-1", "property": "relaxed structure and formation energy", "method": {"name": "r²SCAN+rVV10", "program": "dft", "known_error": "On molecular and organic crystals with hydrogen in our tests, none with a Hubbard U, it put 14 formation energies 0.1 eV per atom below their measured enthalpies, and made volumes 5% too small, on average. Its competing phases and elements may have used any of our builds. Put on one zero, their energies agreed within 0.13 meV per atom in nine of ten, but about one magnetic run in fifty ended in another state."}, "notes": ["The hull is built from a list of measured and predicted phases of these elements, in the same method. Most of those were relaxed by a learned potential and then loosely by DFT, which in a few left the potential's cell as it was.", "The formation energy leaves out zero-point energy, which matters with so much hydrogen.", "The cohesive energy is relative to free atoms, and not to free molecules.", "An organic compound can lie far above the hull and still keep, since its bonds change only over high barriers.", "The groups are judged by their atoms' distances, and leave out bonds to metals.", "A label such as H1 counts that element's sites, in the structure's order.", "Our list of phases has no other structure of this formula, so none was compared.", "In a crystal of molecules, the gap in r²SCAN+rVV10 was typically 35 to 45% narrower than by G₀W₀ in our tests."], "values": {"formation_energy_eV_per_atom": -0.35, "energy_above_hull_meV_per_atom": 123, "cohesive_energy_eV_per_atom": 4.42, "band_gap_eV": 5.71, "gap_is_direct": false, "least_direct_gap_eV": 5.78, "density_g_per_cm3": 1.3, "volume_Å3_per_atom": 7.77, "magnetic_order": "none", "covalent_groups_of_non_metals_per_formula_unit": {"C10H20O2Si": 1}, "dimensions_of_bonding": 0, "is_polar": false, "nearest_neighbours_Å": {"H–O": 0.98, "H–C": 1.09, "Si–O": 1.65}, "neighbours": {"H1, H2, H3, H4, H6, H7, H8, H9, H10, H11, H12, H13, H14, H15, H17, H18, H19 and H20": "1 C at 1.09 to 1.10 Å", "H5 and H16": "1 O at 0.98 Å, facing 1 O at 1.73 to 1.75 Å (O–H···O 167 to 169°)", "Si": "2 O at 1.65 and 1.66 Å (107° apart) and 2 C at 1.85 and 1.86 Å [SiO₂C₂ tetrahedron, angles 105 to 113°]", "C1, C3, C4, C5, C6, C7, C9 and C10": "2 H at 1.09 to 1.10 Å (106 to 108° apart) and 2 C at 1.53 to 1.55 Å (C–C–C 103 to 106°)", "C2 and C8": "1 H at 1.10 Å, 2 C at 1.54 to 1.55 Å (C–C–C 104°) and 1 Si at 1.85 to 1.86 Å", "O1 and O2": "1 H at 0.98 Å and 1 Si at 1.65 to 1.66 Å"}, "lowest_mixture_of_other_formulas": [{"formula": "CH4", "space_group": "I-43m", "share_of_atoms": 0.758, "formation_energy_eV_per_atom": -0.258, "structure_is_from": "the Materials Project"}, {"formula": "C", "share_of_atoms": 0.151}, {"formula": "SiO2", "space_group": "P3_221", "share_of_atoms": 0.091, "formation_energy_eV_per_atom": -3.055, "structure_is_from": "the Materials Project"}], "energy_above_that_mixture_meV_per_atom": 123}, "structure": {"cell": {"a": 5.038, "b": 9.949, "c": 11.018, "alpha": 107.26, "beta": 97.96, "gamma": 97.78}, "sites": [["H", "2i", 0.0598, 0.0232, 0.3517], ["H", "2i", 0.0592, 0.3978, 0.6083], ["H", "2i", 0.1041, 0.8456, 0.4511], ["H", "2i", 0.0964, 0.8974, 0.972], ["H", "2i", 0.1987, 0.4663, 0.9416], ["H", "2i", 0.2095, -0.0172, 0.2138], ["H", "2i", 0.2318, 0.2703, 0.3896], ["H", "2i", 0.1913, 0.7033, 0.7155], ["H", "2i", 0.25, 0.0991, 0.8954], ["H", "2i", 0.2214, 0.5734, 0.4878], ["H", "2i", 0.208, 0.7294, 0.2037], ["H", "2i", 0.3622, 0.2214, 0.2462], ["H", "2i", 0.3173, 0.1986, 0.5691], ["H", "2i", 0.3506, 0.8273, 0.5714], ["H", "2i", 0.3703, -0.0166, 0.7693], ["H", "2i", 0.4401, 0.3883, 0.0681], ["H", "2i", 0.4129, 0.8634, 0.9316], ["H", "2i", 0.4775, 0.5297, 0.3239], ["H", "2i", 0.4634, 0.3123, 0.8044], ["H", "2i", 0.5117, 0.9262, 0.3832], ["Si", "2i", 0.0683, 0.4147, 0.1625], ["C", "2i", 0.0714, 0.047, 0.2617], ["C", "2i", 0.0537, 0.7381, 0.7831], ["C", "2i", 0.1771, 0.2085, 0.2866], ["C", "2i", 0.1642, 0.625, 0.4157], ["C", "2i", 0.2099, 0.9903, 0.8271], ["C", "2i", 0.2085, 0.8738, 0.892], ["C", "2i", 0.2701, 0.789, 0.4675], ["C", "2i", 0.2915, 0.5676, 0.2943], ["C", "2i", 0.3825, 0.7016, 0.2566], ["C", "2i", 0.4848, 0.8175, 0.3881], ["O", "2i", 0.211, 0.54, 0.8985], ["O", "2i", 0.2398, 0.364, 0.0434]], "relaxed_in": "r²SCAN+rVV10", "before_relaxation": {"source": "a measured one from the Crystallography Open Database", "space_group": "P-1", "cell": {"a": 5.145, "b": 10.265, "c": 11.794, "alpha": 104.76, "beta": 98.95, "gamma": 101.33}, "sites": [["H", "2i", 0.0108, 0.0471, 0.3359], ["H", "2i", 0.0399, 0.4048, 0.6258], ["H", "2i", 0.1204, 0.8234, 0.4415], ["H", "2i", 0.1335, 0.8709, 0.9566], ["H", "2i", 0.1631, 0.4808, 0.935], ["H", "2i", 0.1837, 0.0178, 0.234], ["H", "2i", 0.1891, 0.2735, 0.3728], ["H", "2i", 0.1892, 0.7038, 0.7324], ["H", "2i", 0.2037, 0.0634, 0.8952], ["H", "2i", 0.2119, 0.5739, 0.4609], ["H", "2i", 0.2438, 0.7237, 0.2041], ["H", "2i", 0.3298, 0.2445, 0.2593], ["H", "2i", 0.3442, 0.1771, 0.58], ["H", "2i", 0.3587, 0.8022, 0.5355], ["H", "2i", 0.3656, 0, 0.7971], ["H", "2i", 0.3964, 0.4, 0.0888], ["H", "2i", 0.4095, 0.857, 0.9117], ["H", "2i", 0.45, 0.5403, 0.3196], ["H", "2i", 0.4535, 0.2994, 0.7787], ["H", "2i", 0.4626, 0.909, 0.3673], ["Si", "2i", 0.0634, 0.4241, 0.165], ["C", "2i", 0.0479, 0.0675, 0.2616], ["C", "2i", 0.0624, 0.7292, 0.7858], ["C", "2i", 0.1571, 0.2246, 0.2861], ["C", "2i", 0.1606, 0.6195, 0.3992], ["C", "2i", 0.206, 0.9788, 0.8326], ["C", "2i", 0.2189, 0.8603, 0.8862], ["C", "2i", 0.2698, 0.7763, 0.4495], ["C", "2i", 0.2865, 0.5715, 0.2903], ["C", "2i", 0.3888, 0.7057, 0.2593], ["C", "2i", 0.4694, 0.8173, 0.3786], ["O", "2i", 0.2073, 0.5353, 0.895], ["O", "2i", 0.2308, 0.3854, 0.058]]}}, "measured": ["Measured at 120 K: a = 5.145 Å, b = 10.265 Å, c = 11.794 Å, α = 104.76°, β = 98.95° and γ = 101.33° (Crystal Structure Report Archive 933, 2002; COD 1519494). The relaxed volume is 11.0% smaller. In the measured cell, the relaxed fractional coordinates put every atom but H within 0.27 Å of its measured place, and every H within 0.45 Å. A measured place of H is often rough, above all where it was found with X-rays, which hardly see H and put it too near the atom that it is bonded to."], "notes_on_the_results": {"notes": ["DFT reaches this structure both by itself and after a learned potential has taken the relaxation's first steps. No distortion of lower symmetry was looked for, except any that an order of spins or orbitals brings, so the crystal may be unstable against one.", "Its volume ends 11% smaller and its cell's c ends 7% shorter than in the measured structure from which it began. The calculation leaves out thermal and zero-point expansion.", "The strongest bonds, judged by their lengths, form separate H₂₀SiC₁₀O₂ groups, and the shortest contact between those is H–O at 1.73 Å. Between atoms other than H it is O–O at 2.70 Å.", "The formation energy is relative to H₂ molecules, diamond Si, graphite and O₂ molecules.", "No moments survive from a start with parallel spins.", "The band gap is indirect, from the zone-boundary point k = (0.5, 0, −0.5) to Γ. The least direct gap lies at Γ. Here k is in the reciprocal axes of the conventional cell."]}, "run_times": {"relaxation_and_ground_state": ["The learned potential PET-MAD, first guess at the structure, which DFT may not use (66 atoms): 65 s on 4 vCPUs (AMD EPYC).", "r²SCAN+rVV10 single point, 2 runs (66 atoms, 20 k-points, spin-polarised): 12 to 18 s each on 16 vCPUs (AMD EPYC).", "r²SCAN+rVV10 relaxation, 5 runs (66 atoms): from 8 s (16 k-points, 2 steps) to 32 s (20 k-points, 12 steps) on 16 vCPUs (AMD EPYC), summing to 93 s.", "r²SCAN+rVV10 single point with band energies, 3 runs (66 atoms, 20 k-points): from 12 s (bands at 29 k-points) to 15 s (bands at 69 k-points) on 16 vCPUs (AMD EPYC), summing to 39 s.", "Together these used 48 vCPU-minutes."]}}